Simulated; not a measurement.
{"formula": "GeO2", "space_group": "P3_121", "property": "point defect", "of": {"defect": "interstitial O"}, "method": {"name": "DD-RSH-CAM supercell at one k-point, with the atoms held where r²SCAN left them after a search in PBEsol, and corrected for its size", "program": "VASP 6.6.1, with our DFT code for the band gap and the permittivities, and pydefect 0.10.1 for the correction", "known_error": "This sort of defect wasn't checked systematically, but donors' levels deeper than 0.1 eV were 0.4 eV from measured ones on average, and anion vacancies' 0.2 eV."}, "notes": ["Charges from +4 to −2 were calculated, in a supercell of 72 atoms whose images lie 10.0 Å apart. There, at one k-point, VASP relaxed 28 defect structures with PBEsol, and then, with r²SCAN, the best at each charge that the defect held. A relaxation stops, often at its first step in the second functional, once it is predicted to gain under 4 meV more in the first or 8 meV in the second, and that gain is counted. One that runs out of steps may have up to 50 meV left. The size correction (after Kumagai and Oba) uses a static permittivity of 5.9 to 6.0 by axis.", "Each charge's spin was chosen in PBEsol, at a k-point that splits degenerate levels, so a higher one may be the true one. Only the nearest neighbours are listed, so longer bonds may be left out.", "The remaining notes are on the crystal's structure and ground state.", "A real form can lie above another if it is made at high pressure or temperature. DFT can also misrank two forms, as r²SCAN puts rutile above anatase, and hcp Co above bcc.", "The gap in r²SCAN is typically 20 to 30% too narrow, by our tests."], "caution": "Some of these results are doubtful; see the notes after them.", "structure": {"cell": {"a": 4.988, "c": 5.675}, "sites": [["Ge", "3a", 0.451, 0, "1/3"], ["O", "6c", 0.093, 0.6968, 0.4232]], "relaxed_in": "r²SCAN", "starting_structure": "a measured one from the Crystallography Open Database"}, "values": {"host_band_gap_eV": 7.93, "stable_charges": [3, 2, 0, -1, -2], "further_charges_may_be_stable": true, "transition_levels": [{"charges": "+3/+2", "above_valence_band_eV": 0.87, "below_conduction_band_eV": 7.05}, {"charges": "+2/0", "above_valence_band_eV": 3.53, "below_conduction_band_eV": 4.4}, {"charges": "0/-1", "above_valence_band_eV": 5.54, "below_conduction_band_eV": 2.39}, {"charges": "-1/-2", "above_valence_band_eV": 5.89, "below_conduction_band_eV": 2.04}]}, "ground_state": {"method": "r²SCAN", "program": "our DFT code", "energy_above_hull_meV_per_atom": 58, "magnetic_order": "none"}, "notes_on_the_results": {"notes": ["VASP then ran DD-RSH-CAM on seven of the defect's structures and on the perfect cell, with the atoms held. Those are the states that were stable in r²SCAN or might become so, and the hybrid hasn't tested any other charge. The valence-band top is the perfect cell's highest level, moved by r²SCAN's step from its k-point to the true top, and the gap of 7.9 eV is DD-RSH-CAM's by our DFT code. DD-RSH-CAM's share of exact exchange falls from 100% at short range to 34% at long range, which is the inverse of the crystal's electronic permittivity, and is half way between at 0.4 Å.", "As the Fermi level rises through the gap, the defect's charge goes from +3 to +2, then 0, then −1, then −2. (+3/+2) lies 0.87 eV above the valence-band top and 7.05 eV below the conduction-band bottom. (+2/0) lies 3.53 eV above the valence-band top and 4.40 eV below the conduction-band bottom. It takes more than one electron at once, but there the charge +1 lies 0.07 eV higher, so near that a negative U isn't shown. (0/−1) lies 5.54 eV above the valence-band top and 2.39 eV below the conduction-band bottom. (−1/−2) lies 5.89 eV above the valence-band top and 2.04 eV below the conduction-band bottom.", "Counting from the valence-band top, the study from r²SCAN's energies, in HSE06's gap of 5.5 eV, has (+3/+2) at 0.05 eV; (+2/0) at 1.81 eV; (0/−1) at 3.76 eV; (−1/−2) at 3.93 eV. That puts (+3/+2) 5.42 eV, (+2/0) 3.66 eV, (0/−1) 1.71 eV and (−1/−2) 1.54 eV below HSE06's conduction-band bottom.", "At a charge of −2, it has 2 Ge at 1.82 to 1.85 Å. At a charge of −1, with one unpaired electron and 75% of the atoms' spin on one O, it has 2 Ge at 1.88 to 2.02 Å and 1 O at 2.14 Å, and one O atom has moved 0.8 Å away from it. At a charge of 0, it has 1 O at 1.47 Å, and one O atom has moved 0.8 Å away from it. At a charge of +2, with two unpaired electrons and 99% of the atoms' spin on two O, it has 1 O at 1.23 Å, and 2 Ge atoms have moved 1.2 to 1.4 Å away from it. At a charge of +3, with one unpaired electron and 96% of the atoms' spin on three O, it has 1 O at 1.19 Å, and one Ge atom has moved 1.8 Å away from it.", "At a charge of +4, DD-RSH-CAM leaves a force of 4.3 eV/Å, net of any in the perfect cell, on an atom of a localised state that misses being stable by 0.37 eV, so that state might gain up to some tenths of an eV by relaxing.", "In the study in r²SCAN, the last hole at a charge of +3 is bound hardly more deeply, if at all, than one that traps itself in the perfect crystal, which gains 0.82 eV with its self-interaction avoided. So it may belong or pass to the host, and that charge may not be stable. In our tests on nine oxides of Zn, Cd or main-group metals, DD-RSH-CAM's gap was always wider than the measured one, by 0.7 eV on average. So this gap may be too wide, and levels may lie nearer one edge or both than is given.", "The remaining notes are on the crystal's structure and ground state.", "The crystal lies 58 meV per atom above another structure of this formula, one from the Materials Project in space group P4_2/mnm."]}, "run_times": {"this_property": ["Our DFT code, r²SCAN DFPT permittivity and Born charges with their ground state (9 atoms, 100 k-points, 144-point k-mesh for the field's response in a reduced basis): 2.1 min on 4 vCPUs (AMD EPYC).", "Our DFT code, RPA@r²SCAN dielectric matrix at one q-point with its ground state (9 atoms, 9 k-points, 1,098 empty bands, 150 eV screening cutoff): 12 s on 16 vCPUs (AMD EPYC).", "Our DFT code, DD-RSH-CAM single point (9 atoms, 4×4×4 k-mesh): 17 s on 16 vCPUs (AMD EPYC).", "Our DFT code, DD-RSH-CAM's screened stand-in single point with band energies (9 atoms, 4×4×4 k-mesh, bands at 2 k-points): 25 s on 16 vCPUs (AMD EPYC).", "Our DFT code, r²SCAN single point (9 atoms, 100 k-points): 5 s on 4 vCPUs (AMD EPYC).", "Our DFT code, HSE06 single point with band energies (9 atoms, 4×4×4 k-mesh, bands at 2 k-points): 18 s on 16 vCPUs (AMD EPYC).", "Our DFT code, r²SCAN single point with band energies (9 atoms, 144 k-points, bands at 4 k-points): 4 s on 4 vCPUs (AMD EPYC).", "Our DFT code, r²SCAN DFPT Γ-point phonons, permittivity and Born charges with their ground state (9 atoms, 100 k-points, 144-point k-mesh for the field's response in a reduced basis): 72 s on 16 vCPUs (AMD EPYC).", "pydefect, finite-size charge corrections, 35 runs: 2 to 3 s each on 4 vCPUs (AMD EPYC), summing to 72 s.", "Its runs, timed or not, include those on the perfect crystal, and the semilocal search for the defect's structures."]}}